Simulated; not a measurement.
{"formula": "Fe2Si", "space_group": "P4/mmm", "property": "relaxed structure and formation energy", "method": {"name": "r²SCAN", "program": "dft", "known_error": "On magnetic metals in our tests, it missed measured formation enthalpies by 0.08 eV per atom and volumes by 2% on average. Its competing phases and elements may have used any of our builds. Put on one zero, their energies agreed within 0.13 meV per atom in nine of ten, but about one magnetic run in fifty ended in another state."}, "notes": ["A learned potential took the relaxation's first steps, and DFT finished it. No distortion of lower symmetry was looked for, except any that an order of spins or orbitals brings, so the crystal may be unstable against one.", "The hull is built from a list of measured and predicted phases of these elements, in the same method. Most of those were relaxed by a learned potential and then loosely by DFT, which in a few left the potential's cell as it was.", "In our tests the cohesive energies of 22 transition metals missed by 0.4 eV per atom on average, and a compound carries its elements' errors in proportion.", "The states at the Fermi level are averaged over about 0.1 eV.", "A label such as Fe1 counts that element's sites, in the structure's order.", "The formation energy is relative to ferromagnetic bcc Fe and diamond Si.", "The relaxed crystal is itself among the listed phases, one from the Materials Project.", "r²SCAN puts the magnetic metals Cr, Fe and Co too low in energy beside many of their compounds, so one that has been made can seem unstable, most of all where that element is among its competing phases. In our tests, the formation energies of CoSb, Co₂P, Zr₂Co, HfCo₂, FeGe, FeSi and Cr₃Si lay about 0.1 to 0.2 eV per atom above measured ones, but those of Pt's alloys with Cr or Fe (CrPt₃, FePt, FePt₃ and Fe₃Pt) lay about as far below.", "r²SCAN can give a metal moments that are too large, or that the real one lacks, and can choose the wrong order."], "caution": "Some of these results are doubtful; see the notes after them.", "structure": {"cell": {"a": 2.787, "c": 8.231}, "sites": [["Fe", "1a", 0, 0, 0], ["Fe", "1d", 0.5, 0.5, 0.5], ["Fe", "2g", 0, 0, 0.3259], ["Si", "2h", 0.5, 0.5, 0.1663]], "relaxed_in": "r²SCAN", "before_relaxation": {"source": "a calculated one from the Alexandria database", "space_group": "P4/mmm", "cell": {"a": 2.8, "c": 8.272}, "sites": [["Fe", "1a", 0, 0, 0], ["Fe", "1d", 0.5, 0.5, 0.5], ["Fe", "2g", 0, 0, 0.326], ["Si", "2h", 0.5, 0.5, 0.1673]]}}, "values": {"formation_energy_eV_per_atom": -0.154, "energy_above_hull_meV_per_atom": 83, "cohesive_energy_eV_per_atom": 4.82, "band_gap_eV": 0.0, "states_at_fermi_level_per_eV_per_atom": 0.46, "unenhanced_sommerfeld_coefficient_mJ_per_K2_per_mol_of_atoms": 1.09, "density_g_per_cm3": 7.26, "volume_Å3_per_atom": 10.65, "magnetic_order": "antiferromagnetic", "kind_of_order_is_decided_in_this_method": false, "net_moment_μB_per_formula_unit": 0.0, "dimensions_of_bonding": 3, "is_polar": false, "nearest_neighbours_Å": {"Fe–Si": 2.37, "Fe–Fe": 2.44}, "neighbours": {"Fe1": "8 Si at 2.40 Å and 6 Fe (2 at 2.68 and 4 at 2.79 Å)", "Fe2": "12 Fe (8 at 2.44 and 4 at 2.79 Å) and 2 Si at 2.75 Å", "Fe3": "4 Si at 2.37 Å and 10 Fe at 2.44 to 2.87 Å", "Si": "9 Fe (4 at 2.37, 4 at 2.40 and 1 at 2.75 Å) and 5 Si (1 at 2.74 and 4 at 2.79 Å)"}, "lowest_mixture_of_other_formulas": [{"formula": "Fe3Si", "space_group": "Pm-3n", "share_of_atoms": 0.667, "formation_energy_eV_per_atom": -0.217, "structure_is_from": "our own calculations"}, {"formula": "FeSi", "space_group": "P2_13", "share_of_atoms": 0.333, "formation_energy_eV_per_atom": -0.276, "structure_is_from": "the Materials Project"}], "energy_above_that_mixture_meV_per_atom": 83}, "measured": ["Measured on Fe2Si (phase not stated): density 7 g/cm³.", "Measured on Fe2Si (phase not stated): formation enthalpy -77.9 kJ/mol.", "Measured on Fe2Si (phase not stated): formation enthalpy -77.9 kJ/mol, or -0.269 eV/atom."], "notes_on_the_results": {"notes": ["Another structure of this formula, one from the Materials Project in space group P-3m1, lies 55 meV per atom below the crystal. That structure has a formation energy of −0.209 eV per atom and 10.6 Å³ per atom, and is listed with 6 atoms in its primitive cell. On its own mesh of k-points, that structure's gap is zero in r²SCAN. The Materials Project or the COD lists a sample in that space group.", "The Fe₃Si in the mixture lies 15 meV per atom below a measured form, which is in space group Fm-3m (COD 9015475).", "The magnetic order is undecided, since the lowest states are too close to rank with confidence."]}, "run_times": {"relaxation_and_ground_state": ["The learned potential PET-OMat, first guess at the structure, which DFT may not use (6 atoms): 12 s on 4 vCPUs (AMD EPYC).", "r²SCAN single point, 2 runs (6 atoms, spin-polarised): 28 s (128 k-points) and 1.7 min (726 k-points, light settings) on 4 vCPUs (Intel Xeon).", "r²SCAN relaxation, 2 runs (6 atoms, spin-polarised): 15 s (486 k-points, 10 steps) and 21 s (588 k-points, 7 steps) on 4 vCPUs (Intel Xeon).", "r²SCAN relaxation, 4 runs (spin-polarised): from 13 s (12 atoms, 507 k-points, 6 steps) to 34 s (12 atoms, 336 k-points, 10 steps) on 16 vCPUs (AMD EPYC), summing to 94 s.", "r²SCAN single point, 19 runs: from 5 s (6 atoms, 726 k-points, light settings) to 20 s (12 atoms, 400 k-points, spin-polarised, light settings) on 4 vCPUs (Intel Xeon), summing to 3.6 min.", "r²SCAN single point, 7 runs (spin-polarised): from 6 s (12 atoms, 384 k-points, light settings) to 27 s (24 atoms, 192 k-points, light settings) on 16 vCPUs, summing to 96 s.", "r²SCAN single point with band energies (12 atoms, 648 k-points, bands at 198 k-points, spin-polarised): 26 s on 16 vCPUs (Intel Xeon).", "Together these used 84 vCPU-minutes."]}}